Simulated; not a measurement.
{"formula": "BaCo2N2", "space_group": "I4/mcm", "property": "Bader charges", "method": {"name": "r²SCAN, with Bader's analysis of the density", "program": "our DFT code", "known_error": "In our tests on over 100 crystals, our DFT code's and VASP's mean charges of an element differed by 0.01 e in the median, and by about 0.3 e at most, in perchlorates, where our DFT code's match a calculation with all the electrons."}, "notes": ["A Bader charge is not an oxidation state: in a salt it's usually smaller, and in an alloy it also counts how the atoms share the space.", "Our own script averages the atoms' charges, and gives any maximum of the density on a bond between two like atoms of a non-metal or metalloid to those atoms.", "Electrons between the atoms, as in an electride, count as an atom's unless the density has a maximum there.", "The remaining notes are on the crystal's structure and ground state.", "r²SCAN puts the magnetic metals Cr, Fe and Co too low in energy beside many of their compounds, so this crystal's energy above the hull may be too high."], "caution": "The crystal's structure or ground state is in some doubt; see the notes after the results.", "structure": {"cell": {"a": 6.039, "c": 9.005}, "sites": [["Ba", "4a", 0, 0, 0.25], ["Co", "8h", 0.132, 0.632, 0], ["N", "8h", 0.3361, 0.8361, 0]], "relaxed_in": "r²SCAN", "starting_structure": "a calculated one from the Materials Project"}, "values": {"mean_charges_e": {"Ba": 1.37, "Co": 0.58, "N": -1.26}, "mean_basin_volumes_Å3": {"Ba": 26.2, "Co": 14.3, "N": 13.7}}, "ground_state": {"method": "r²SCAN", "program": "our DFT code", "energy_above_hull_meV_per_atom": 36, "magnetic_order": "antiferromagnetic", "kind_of_order_is_decided_in_this_method": false}, "notes_on_the_results": {"notes": ["The remaining notes are on the crystal's structure and ground state.", "The magnetic order is undecided, since the lowest states are too close to rank with confidence. DFT often gives a metal weak moments that the real one lacks, so this one's may not be real.", "In its magnetic order, a distortion strains the crystal by up to 0.6% and shifts atoms by up to 0.04 Å, which is averaged out in the structure that is given.", "Without a U, r²SCAN may turn an insulating nitride with moments into a metal: in our tests HSE06 opened a gap of over 0.3 eV in 12 of 40 such metals."]}, "run_times": {"this_property": ["Our DFT code, r²SCAN single point with Bader charges (10 atoms, 8×8×8 k-mesh, spin-polarised): 63 s on 16 vCPUs (AMD EPYC)."]}}